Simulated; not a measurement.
{"formula": "PbBi2Nb2O9", "space_group": "Cmc2_1", "property": "effective masses", "method": {"name": "r²SCAN without spin–orbit coupling or phonons, as the bare bands' conductivity masses, averaged over each edge's carriers at 300 K", "program": "The DFT code and BoltzTraP2 26.3.1", "known_error": "In our tests against HSE06 with spin–orbit coupling, r²SCAN's mean masses were 8% off for the electrons of 12 semiconductors and 13% off for the holes of nine, which were mostly too light."}, "notes": ["A carrier's mass is the harmonic mean over directions.", "The distance to the next band is the least at one k-point, among the states within 0.1 eV of the edge.", "Spin–orbit coupling on its heavy atoms can change the masses markedly.", "Values are capped at 50 mₑ. A heavier mass is only rough, and the interpolation's noise can make it far too light.", "Coordinates of k are in the reciprocal axes of the conventional cell."], "values": {"electron_mass_mₑ": 1.3, "electron_masses_by_direction_mₑ": {"along c": 0.64, "along b": 1.4, "along a": "over 50"}, "electron_density_of_states_mass_mₑ": 2.5, "effective_density_of_conduction_states_at_300_K_per_cm3": 1e+20, "conduction_bottom_at": "zone-boundary point k = (1, 0, 0)", "distance_to_the_next_conduction_band_eV": 0.01, "hole_mass_mₑ": 1.6, "hole_masses_by_direction_mₑ": {"along c": 0.97, "along b": 1.2, "along a": "over 50"}, "hole_density_of_states_mass_mₑ": 3.7, "effective_density_of_valence_states_at_300_K_per_cm3": 1.8e+20, "valence_top_at": "zone-boundary point k = (0.5, 0.5, 0.5)", "distance_to_the_next_valence_band_eV": 0.0}, "structure": {"cell": {"a": 24.987, "b": 5.599, "c": 5.64}, "sites": [["Pb", "4a", 0, 0.2457, 0], ["Bi", "8b", 0.2001, 0.2788, 0.062], ["Nb", "8b", 0.0848, 0.2496, 0.4782], ["O", "4a", 0, 0.2095, 0.4309], ["O", "8b", 0.071, 0.4879, 0.7079], ["O", "8b", 0.0858, 0.0204, 0.1792], ["O", "8b", 0.158, 0.3081, 0.4372], ["O", "8b", 0.2498, 0.0199, 0.2608]], "relaxed_in": "r²SCAN", "starting_structure": "a calculated one from the Materials Project"}, "ground_state": {"method": "r²SCAN", "program": "dft", "energy_above_hull_meV_per_atom": 0, "magnetic_order": "none"}, "notes_on_the_results": {"notes": ["Electrons, whose edge lies at the zone-boundary point k = (1, 0, 0): 0.64 mₑ along c, 1.43 along b and 400 along a, with a harmonic mean of 1.32. Their density-of-states mass, with all bands and valleys, is 2.53 mₑ. At the edge's own wavevector, the next band lies 0.04 eV higher. Among the states within 0.1 eV of the edge, that vertical distance falls to about 0.01 eV.", "Holes, whose edge lies at the zone-boundary point k = (0.5, 0.5, 0.5): 0.97 mₑ along c, 1.22 along b and 900 along a, with a harmonic mean of 1.62. Their density-of-states mass, with all bands and valleys, is 3.72 mₑ. Two bands meet at the edge.", "The remaining notes are on the crystal's structure and ground state.", "Without spin–orbit coupling, a wide gap in r²SCAN of an oxide of Bi is typically within about 10% of the measured edge of absorption."]}, "run_times": {"this_property": ["r²SCAN single point with band energies, 5 runs (28 atoms, 36 k-points): from 25 s (bands at 43 k-points) to 95 s (bands at 211 k-points) on 16 vCPUs (AMD EPYC), summing to 5.8 min.", "r²SCAN single point with band energies (28 atoms, 36 k-points, bands at 1 k-point): 33 s on 4 vCPUs (AMD EPYC).", "BoltzTraP2, band interpolation and Boltzmann transport (28 atoms, 7 bands, 462 irreducible k-points): 4 s on 4 vCPUs (Intel Xeon).", "Together these used 94 vCPU-minutes."]}}